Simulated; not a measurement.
{"formula": "Sr3Ca", "space_group": "Pm-3m", "property": "a calculation that gave no result", "of": {"calculation": "magnetocrystalline anisotropy", "settings": {"functional": "r2SCAN", "self-consistent": false}}, "method": {"name": "magnetocrystalline anisotropy, for the crystal as relaxed in r²SCAN", "program": "dft"}, "caution": "The crystal's structure or ground state is in some doubt; see the notes after the results.", "structure": {"cell": {"a": 5.971}, "sites": [["Sr", "3c", 0, 0.5, 0.5], ["Ca", "1a", 0, 0, 0]], "relaxed_in": "r²SCAN", "starting_structure": "a calculated one from the Alexandria database"}, "ground_state": {"method": "r²SCAN", "program": "dft", "energy_above_hull_meV_per_atom": 21, "magnetic_order": "ferromagnetic", "kind_of_order_is_decided_in_this_method": false}, "notes_on_the_results": {"notes": ["No orbital moments are given, since the spins' response to spin–orbit coupling could not be solved. By its cubic symmetry the crystal has no anisotropy of second order.", "The remaining notes are on the crystal's structure and ground state.", "The magnetic order is undecided, since no order with opposed spins was tried. DFT often gives a metal weak moments that the real one lacks, so this one's may not be real."]}, "run_times": {"this_calculation": ["r²SCAN single point with force-theorem magnetic anisotropy, stopped by an error (4 atoms, 256 k-points, spin-polarised): 14 s on 16 vCPUs (Intel Xeon)."]}}